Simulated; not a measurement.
{"formula": "Ag3SnP7", "space_group": "P2_1/m", "property": "refractive index and optical absorption", "method": {"name": "r²SCAN by independent particles, moved to HSE06's gap, without excitons, local fields, phonons or spin–orbit coupling", "program": "dft", "known_error": "In our tests on 54 crystals with direct gaps over 1.2 eV, it missed the refractive index measured below the gap by 3% on average, while Abbe numbers were about a quarter too high, and absorption near the edge was often only half the measured."}, "notes": ["The onsets share the error of HSE06's gap. In our tests on 80 compounds of Cu or Ag, HSE06 missed the measured gap by 0.35 eV on average, and was usually too narrow.", "Coordinates of k are in the reciprocal axes of the conventional cell."], "values": {"refractive_index_at_long_wavelengths": 3.65, "electronic_permittivity": 13.3, "refractive_index_at_589_nm": 4.98, "refractive_index_at_589_nm_by_polarisation": {"at 50° from c": 4.25, "at 32° from a": 4.89, "along b": 5.69}, "birefringence_at_long_wavelengths": 0.219, "birefringence_at_589_nm": 1.435, "abbe_number": null, "onset_of_direct_absorption_at_1_per_μm_eV": 1.46, "onset_above_band_gap_eV": 0.37, "onset_of_direct_absorption_at_10_per_μm_eV": 1.92, "direct_absorption_at_589_nm_per_μm": 18, "efficiency_of_an_ideal_solar_cell_0.5_μm_thick_by_direct_absorption_percent": 22.7}, "structure": {"cell": {"a": 6.387, "b": 11.139, "c": 6.539, "beta": 108.28}, "sites": [["Ag", "2e", 0.0745, 0.25, 0.3252], ["Ag", "4f", 0.3084, 0.6033, 0.684], ["Sn", "2e", 0.6922, 0.25, 0.9569], ["P", "2e", 0.2695, 0.25, 0.7257], ["P", "4f", 0.1664, 0.081, 0.8412], ["P", "4f", 0.1958, 0.5901, 0.2833], ["P", "4f", 0.2788, 0.0888, 0.195]], "relaxed_in": "r²SCAN", "starting_structure": "a measured one from the Crystallography Open Database"}, "ground_state": {"method": "r²SCAN", "program": "dft", "energy_above_hull_meV_per_atom": 0, "magnetic_order": "none"}, "notes_on_the_results": {"notes": ["Every transition is moved up by 0.39 eV, which makes the least direct gap 1.23 eV, as in HSE06. The band gap in HSE06 is 1.09 eV, and without phonons nothing is absorbed between the two.", "The transition across r²SCAN's least direct gap, at a point near k = (0.29, 0, 0.38), is weak: its Kane energy 2|p|²/m is 0.02 eV, as a mean over polarisations. The first transition at that point whose mean Kane energy is 1 eV or more lies 1.05 eV higher.", "Some polarisation reaches 1 per μm at 1.39 eV, and at 1.62 eV all of them do, a spread of 0.22 eV. The first polarisation lies along b and the last along c, 90° apart.", "Up to 8 eV, the mean ε₂, smoothed, has a peak of 16 at 3.3 eV.", "Light of 589 nm lies above the direct gap, so the index there is the real part of a complex one, which we haven't tested and which can change fast with the wavelength. The mean index doesn't rise from 656 nm to 486, where it is 4.54 and 4.21, so it has no Abbe number.", "Sunlight (AM1.5G) offers 44.4 mA/cm² above the band gap of 1.09 eV, of which a film 500 nm thick on a mirror, with no reflection at its front, absorbs 31.2 by direct transitions. With only the radiative loss of a perfect absorber with that gap, a film's efficiency would be 22.7%.", "The remaining notes are on the crystal's structure and ground state.", "At its size, the gap in r²SCAN is typically 20 to 40% too narrow, by our tests, and can be under half the real one."]}, "run_times": {"this_property": ["HSE06 single point with band energies (22 atoms, 40 k-points, bands at 5 k-points): 37 s on 32 vCPUs (AMD EPYC).", "r²SCAN single point with independent-particle optics, 2 runs (22 atoms, 90 k-points): 23 s (1 k-point for the optics, 31 empty bands) and 11 min (85 empty bands) on 16 vCPUs (AMD EPYC).", "Together these used 3.4 vCPU-hours."]}}